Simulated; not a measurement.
{"formula": "LaNiRh", "space_group": "Imma", "property": "plasma frequency and Fermi velocity", "method": {"name": "r²SCAN", "program": "The DFT code and BoltzTraP2 26.3.1", "known_error": "In our tests on 28 metals, its plasma frequencies missed the measured ones by 13% in the median and were mostly too high, most of all in the magnets Fe and FeSn, at 1.7 and 2.6 times the measured."}, "notes": ["BoltzTraP2 interpolated the bands from 749 irreducible k-points. The sums over the Fermi surface are at 300 K, without spin–orbit coupling. The plasma frequency is Drude's, unscreened. All electrons are taken to have one mean free path λ, which isn't calculated. Correlations that make electrons heavier are left out."], "structure": {"cell": {"a": 5.094, "b": 5.519, "c": 7.428}, "sites": [["La", "4e", 0, 0.25, 0.6188], ["Ni", "4c", 0.25, 0.25, 0.25], ["Rh", "4a", 0, 0, 0]], "relaxed_in": "r²SCAN", "starting_structure": "a calculated one from the Alexandria database"}, "values": {"plasma_frequency_eV": 3.38, "rms_fermi_velocity_1e5_m_per_s": 3.4, "resistivity_times_mean_free_path_1e-16_ohm_m2": 15.2, "lowest_plasma_frequency_eV": 2.97, "highest_plasma_frequency_eV": 3.72, "resistivity_times_mean_free_path_along_best_axis_1e-16_ohm_m2": 13.0, "resistivity_times_mean_free_path_along_worst_axis_1e-16_ohm_m2": 19.3}, "ground_state": {"method": "r²SCAN", "program": "dft", "energy_above_hull_meV_per_atom": 26, "magnetic_order": "none"}, "notes_on_the_results": {"notes": ["The plasma frequency is 3.72 eV along b, 3.42 along a and 2.97 along c, with a root mean square of 3.38. On their own k-mesh, these sums have 0.66 states per eV and atom at the Fermi level.", "The resistivity times λ is 13.0 × 10⁻¹⁶ Ω m² along b, 14.6 along a and 19.3 along c, with a harmonic mean of 15.2."]}, "run_times": {"this_property": ["r²SCAN single point with band energies (6 atoms, 8×8×8 k-mesh, bands at 125 k-points): 23 s on 4 vCPUs (AMD EPYC).", "r²SCAN single point with band energies, 4 runs (6 atoms, 8×8×8 k-mesh): from 11 s to 12 s (both of those: bands at 320 k-points) on 16 vCPUs (AMD EPYC), summing to 46 s.", "BoltzTraP2, band interpolation and Boltzmann transport, 3 runs (6 atoms, 6 bands): from 4 s (125 irreducible k-points) to 5 s (749 irreducible k-points) on 4 vCPUs (Intel Xeon), summing to 13 s.", "Together these used 15 vCPU-minutes."]}}